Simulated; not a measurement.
{"formula": "Sr2Sn", "space_group": "Pnma", "property": "large polarons", "method": {"name": "r²SCAN, by Fröhlich's model and Feynman's solution of it, from the band masses, the Born charges and the vibrations at Γ", "program": "dft", "known_error": "In our tests on six simple semiconductors and halides, the electrons' coupling lay within 20% of the value that follows from measurements in five (listed by Devreese, arXiv:cond-mat/0004497) and was half of it in CuCl (whose measured phonon we took from memory), and holes, edges of d or f bands and compounds of Pb, Bi or Po weren't tested."}, "notes": ["Spin–orbit coupling is left out. Where the edge is made of the p, d or f levels of Sn, it can change a mass severalfold, and the other values change with the mass.", "Masses are in electron masses, at the polar phonons' energy from each band edge, and α is the Fröhlich coupling. The model leaves out short-range forces, which can trap a carrier whatever its α."], "caution": "Some of these results are doubtful; see the notes after them.", "structure": {"cell": {"a": 8.462, "b": 5.377, "c": 10.102}, "sites": [["Sr", "4c", 0.0205, 0.25, 0.1793], ["Sr", "4c", 0.1544, 0.25, 0.5745], ["Sn", "4c", 0.2518, 0.25, 0.8941]], "relaxed_in": "r²SCAN", "starting_structure": "a measured one from the Crystallography Open Database"}, "values": {"electron_frohlich_coupling": 0.52, "electron_polaron_binding_meV": 7.7, "electron_polaron_mass_m_e": 0.25, "hole_frohlich_coupling": 0.774, "hole_polaron_binding_meV": 12, "hole_polaron_mass_m_e": 0.46, "mean_longitudinal_polar_phonon_meV": 15}, "ground_state": {"method": "r²SCAN", "program": "dft", "energy_above_hull_meV_per_atom": 0, "magnetic_order": "none"}, "notes_on_the_results": {"notes": ["ε∞ is 13.38 and ε₀ is 23.7, and 1/ε∞ − 1/ε₀, as a mean over directions, is 0.0324. The longitudinal polar modes that screen most lie between 12 and 18 meV.", "Electrons, at Γ: the conductivity mass is 0.23, and α uses ⟨√m⟩² = 0.28. Summed over the polar modes, α is 0.52, and with a mean phonon of 15 meV the length √(ħ/2mω) is 30.4 Å. The polaron is bound by 7.7 meV, and its mass is 0.25. With the band's anisotropy, the coupling is taken to add to the polaron's mass as α = 0.66 would in a round band. By direction and band, the masses run from about 0.10 to 0.60 or more, so one mass stands for them only roughly.", "Holes, at Γ: the conductivity mass is 0.36, and α uses ⟨√m⟩² = 0.62. Summed over the polar modes, α is 0.77, and with a mean phonon of 15 meV the length √(ħ/2mω) is 20.3 Å. The polaron is bound by 11.7 meV, and its mass is 0.46. With the band's anisotropy, the coupling is taken to add to the polaron's mass as α = 1.32 would in a round band. By direction and band, the masses run from about 0.12 to 2.6 or more, so one mass stands for them only roughly.", "With so narrow a calculated gap, ε∞ and a light band's mass can be far off, and the polarons' values with them.", "The remaining notes are on the crystal's structure and ground state.", "Learned potentials relaxed some other structures of this formula and put them higher, and DFT didn't calculate them, so one may still be lower.", "At its size, the gap in r²SCAN is typically 20 to 40% too narrow, by our tests, and can be under half the real one."]}, "run_times": {"this_property": ["r²SCAN DFPT Γ-point phonons, permittivity and Born charges with their ground state (12 atoms, 90 k-points, further k-points of its own for the field's response): 2.5 min on 16 vCPUs (AMD EPYC).", "r²SCAN single point with band energies (12 atoms, 54 k-points, bands at 56 k-points): 11 s on 16 vCPUs (AMD EPYC).", "r²SCAN single point with band energies, 2 runs (12 atoms, 54 k-points): 18 s (bands at 10 k-points) and 22 s (bands at 14 k-points) on 4 vCPUs (AMD EPYC).", "Together these used 45 vCPU-minutes."]}}